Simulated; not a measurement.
{"formula": "MnPo2O6", "space_group": "P2_1/c", "property": "refractive index and optical absorption", "method": {"name": "r²SCAN+U by independent particles, moved to HSE06's gap, without excitons, local fields, phonons or spin–orbit coupling", "program": "dft", "known_error": "We have no test on magnets, and in our tests on 54 other crystals with direct gaps over 1.2 eV, it missed the refractive index measured below the gap by 3% on average."}, "notes": ["In a magnet one shift for all transitions is crude, and those within an ion's own shell, which colour many such crystals, are missing. If p, d or f levels of Po form a band edge, spin–orbit coupling mixes them, which can brighten a weak or forbidden transition, though not one that parity forbids, and can shrink the spread between polarisations.", "Spin–orbit coupling, which is left out, narrows the band gap by an estimated 0.26 eV, and may move the onsets by as much.", "The onsets share the error of HSE06's gap. In our tests on 44 magnetic insulators of 3d metals, HSE06 missed the measured gap, mostly an edge of absorption, by 0.7 eV on average, and was usually too wide.", "The remaining notes are on the crystal's structure and ground state.", "Nearly all the compounds of Po from which the hull is built are copies of like elements' compounds, so a missing competing phase is likelier than usual.", "Without spin–orbit coupling, the gap in r²SCAN+U of a compound of Pb, Bi or Po can be far wider than the real one, as it is in PbTe and Bi₂Te₃.", "With spin–orbit coupling a gap in r²SCAN+U is usually too narrow, so it needn't be nearer the real one than the gap without.", "r²SCAN+U can choose the wrong magnetic order, or give one to a crystal that really has none."], "structure": {"cell": {"a": 5.212, "b": 6.484, "c": 8.975, "beta": 124.19}, "sites": [["Mn", "2a", 0, 0, 0], ["Po", "4e", 0.3011, 0.1315, 0.7805], ["O", "4e", 0.1436, 0.0688, 0.2389], ["O", "4e", 0.2543, 0.7402, 0.5851], ["O", "4e", 0.334, 0.147, 1.0231]], "relaxed_in": "r²SCAN+U (U = 1.7 eV on Mn)", "starting_structure": "a guess, made by putting other elements into another crystal's structure, with its cell estimated from like compounds, by learned potentials and a fit to DFT's volumes"}, "values": {"refractive_index_at_long_wavelengths": 2.34, "electronic_permittivity": 5.5, "refractive_index_at_589_nm": 2.45, "refractive_index_at_589_nm_by_polarisation": {"at 15° from c": 2.38, "along b": 2.45, "at 19° from a": 2.53}, "birefringence_at_long_wavelengths": 0.125, "birefringence_at_589_nm": 0.149, "abbe_number": 17, "onset_of_direct_absorption_at_1_per_μm_eV": 3.59, "onset_above_band_gap_eV": 0.26, "onset_of_direct_absorption_at_10_per_μm_eV": 4.04, "direct_absorption_at_589_nm_per_μm": 0, "efficiency_of_an_ideal_solar_cell_0.5_μm_thick_by_direct_absorption_percent": 0.9}, "ground_state": {"method": "r²SCAN+U", "program": "dft", "energy_above_hull_meV_per_atom": 29, "magnetic_order": "ferromagnetic"}, "notes_on_the_results": {"notes": ["Every transition is moved up by 0.92 eV, which makes the least direct gap 3.42 eV, as in HSE06. The band gap in HSE06 is 3.33 eV, and without phonons nothing is absorbed between the two.", "The transition across r²SCAN+U's least direct gap, at Γ, is forbidden or nearly so: its Kane energy 2|p|²/m is under 0.01 eV. The first transition at that point whose mean Kane energy is 1 eV or more lies 1.09 eV higher.", "Some polarisation reaches 1 per μm at 3.56 eV, and at 3.82 eV all of them do, a spread of 0.26 eV. The first polarisation lies at 20° from a and the last at 19° from c, 85° apart.", "Up to 10 eV, the mean ε₂, smoothed by 0.1 eV, has a peak of 7.9 at 6.1 eV."]}, "run_times": {"this_property": ["HSE06 single point with band energies (18 atoms, 36 k-points, bands at 10 k-points, spin-polarised): 2.4 min on 16 vCPUs (Intel Xeon).", "r²SCAN+U single point with independent-particle optics, 2 runs (18 atoms, 160 k-points, spin-polarised): 95 s (1 k-point for the optics, 36 empty bands) and 15 min (65 empty bands, k·p interpolation between the k-points) on 16 vCPUs (Intel Xeon).", "Together these used 5.2 vCPU-hours."]}}